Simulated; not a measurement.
{"material": "amorphous Zn₇₈In₂₂ oxide", "nominal_atomic_percent": {"In": 10.43, "O": 52.61, "Zn": 36.97}, "how_its_cells_were_made": "The learned potential PET-MAD-S 1.6 cooled 6 melts of about 97 atoms (starting temperature 2900 to 3300 K) at 66 to 190 K/ps, with its pressure corrected to DFT's, to 45% of their starting temperature, and then to 300 K in a few ps. VASP, in r²SCAN+rVV10 without spin, then relaxed each glass's atoms and volume at 0 K. Springs kept the hot anions from pairing. So fast a quench leaves more disorder than a real glass has, and the composition may really crystallise or unmix.", "cell": "Number 6 of 6. One cell's values scatter about the glass's.", "atoms_in_the_cell": {"In": 10, "O": 51, "Zn": 36}, "structure": {"method": "A learned potential's quench, last relaxed in r²SCAN+rVV10 by our DFT code.", "cubic_cell_side_angstrom": 10.755, "positions_angstrom": {"In": [[7.85, 2.72, 2.61], [0.48, 6.41, 1.31], [6.28, 5.59, 9.2], [8.57, 7.77, 9.98], [3.87, 3.14, 8.99], [4.95, 0.66, 2.78], [2.21, 5.79, 3.7], [7.41, 10.74, 5.13], [7.35, 6.77, 1.97], [4.5, 5.66, 6.17]], "O": [[3.45, 1.04, 8.89], [6.44, 4.79, 5.43], [2.92, 0.66, 3.25], [8.3, 2.78, 0.54], [8.23, 7.75, 3.56], [0.25, 6.38, 3.36], [9.25, 10.67, 0.19], [5.31, 7.07, 1.72], [2.94, 8.18, 3.8], [5.69, 2.64, 2.58], [9.51, 8.94, 8.56], [1.74, 10.33, 0.86], [10.56, 7.89, 0.12], [2.24, 5.9, 5.91], [9.53, 0.44, 5.39], [0.09, 9.48, 2.98], [0.89, 10.47, 8.42], [4.81, 4.72, 10.4], [2.35, 5.56, 1.49], [7.64, 6.97, 8.31], [7.96, 0.59, 2.97], [10.34, 3.66, 6.84], [2.0, 4.07, 9.11], [8.91, 6.28, 5.95], [1.69, 0.99, 6.04], [4.45, 3.74, 7.11], [0.16, 1.72, 2.4], [5.33, 7.48, 5.26], [3.17, 2.58, 0.73], [1.56, 3.72, 4.21], [3.59, 7.96, 10.55], [0.09, 8.55, 5.84], [9.17, 3.27, 4.16], [5.72, 2.2, 9.84], [7.37, 8.55, 0.71], [3.23, 9.07, 6.87], [10.66, 4.4, 1.23], [7.82, 5.92, 0.09], [10.09, 5.09, 9.17], [7.36, 4.09, 8.24], [7.51, 9.01, 6.29], [5.58, 10.63, 0.99], [9.09, 1.77, 8.38], [7.41, 4.85, 2.83], [4.17, 5.36, 3.98], [5.51, 9.37, 9.09], [0.63, 2.13, 10.25], [1.71, 7.36, 8.35], [5.45, 10.39, 4.46], [4.94, 6.71, 7.96], [7.24, 1.86, 5.95]], "Zn": [[6.28, 3.27, 6.69], [6.29, 8.34, 7.68], [5.06, 3.11, 0.78], [2.08, 9.56, 2.79], [10.66, 9.67, 1.05], [7.24, 7.34, 5.17], [5.69, 4.32, 3.67], [7.57, 2.44, 9.34], [8.89, 5.19, 7.58], [3.68, 8.11, 8.65], [5.18, 0.36, 9.71], [10.73, 3.61, 3.05], [2.75, 0.14, 7.36], [1.85, 0.62, 9.93], [9.14, 2.25, 6.18], [1.77, 7.76, 6.38], [4.23, 9.15, 5.25], [1.04, 4.4, 6.0], [1.67, 3.78, 0.33], [2.09, 1.9, 4.49], [9.62, 0.08, 8.93], [9.94, 1.7, 0.65], [3.89, 6.23, 0.53], [10.12, 7.98, 4.07], [9.99, 0.41, 3.51], [1.14, 5.68, 8.77], [9.11, 4.49, 0.01], [0.3, 10.44, 6.31], [9.2, 8.08, 6.85], [1.98, 1.39, 1.66], [7.59, 10.38, 1.27], [8.33, 4.95, 4.67], [0.66, 8.68, 9.14], [5.3, 8.7, 0.33], [4.66, 7.27, 3.44], [10.72, 3.04, 8.67]]}}, "density": {"method": "The volume that VASP's r²SCAN+rVV10 gave after the learned potential's quench.", "known_error": "It was 4% from the measured density (root mean square) in 45 oxide glasses and dense films.", "g_per_cm3": 5.76}, "thermal_conductivity": {"method": "Calculated by the harmonic theory of Allen and Feldman, in r²SCAN+rVV10 without spin, by our plane-wave PAW DFT code. That relaxed the cell's atoms again at its volume, to 0.003 eV/Å, and found its force constants by perturbation theory, at 500 eV and Γ. They were interpolated to 4×4×4 wavevectors, with the long-ranged forces of the Born charges. A mode's diffusivity sums its couplings to the others by the heat flux, and we gave that sum's delta function a Gaussian's standard deviation of 0.91 meV, which is four spacings of the lower half of the modes. The modes have Bose–Einstein statistics, and the structure is frozen at every temperature. Anharmonicity, the long free paths of sound waves, any electrons' heat and a film's interfaces are left out.", "known_error": "It usually reads low, and it failed its check on films. For about 55 bulk oxide glasses at room temperature, it gave a median 0.8 of the measured value, and 0.65 to 1.1 for eight in ten. About a quarter of those were measured as diffusivities, which we multiplied by our own heat capacities. For 19 oxide and nitride films the median was 0.8 too, but that range was 0.5 to 1.6, and it predicted the changes between one laboratory's films no better than assuming none. In–Zn and In–Ga–Zn oxides read 0.45 to 0.75, and no oxide of Hf or Zr could be checked. Other temperatures are nearly unchecked, and the cold values can be much lower still, as Si₃N₄'s was at 100 K.", "at_300_k_w_per_m_k": 0.701, "along_x_y_and_z_at_300_k_w_per_m_k": [0.674, 0.706, 0.721], "by_temperature_w_per_m_k": {"100 K": 0.435, "150 K": 0.546, "200 K": 0.619, "250 K": 0.668, "300 K": 0.701, "400 K": 0.739, "500 K": 0.76, "600 K": 0.772}}, "dielectric_response": {"method": "Perturbation theory in r²SCAN+rVV10 by our DFT code, on a shifted 2×2×2 mesh, with the ions' part from the harmonic modes at Γ. One soft mode can dominate that part in a cell.", "known_error": "These weren't themselves checked against measurements. In 356 oxide cells both constants were a median 2% above those of a method in VASP, whose static constant erred by about 25% against measured oxides. That one was 1.6 to 1.8 times too high for five of nine films with much La or Zr, and only 0.4 to 0.6 of the four highest measured constants, those of Nb₂O₅, SrTa₂O₆, LaLuO₃ and a bismuth borate.", "electronic_dielectric_constant": 4.44, "static_dielectric_constant": 12.7, "mean_born_charges_e": {"In": 3.11, "O": -2.07, "Zn": 2.07}}, "notes_on_the_results": {"remarks": ["1 of the 6 melts showed Bragg peaks at first, and ended amorphous only when cooled again, faster."]}, "run_times": ["r²SCAN+rVV10 relaxation, perturbation theory with a field and Allen–Feldman sums in our DFT code (97 atoms): 709 s on 16 vCPUs (AMD EPYC)."]}